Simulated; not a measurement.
{"formula": "Ca3Sn4Te8", "space_group": "C2/m", "property": "band gap", "method": {"name": "HSE06, without phonons or spin–orbit coupling, but for the values that name the coupling", "program": "dft", "known_error": "In our tests HSE06 closed several narrow gaps, of up to 0.3 eV, and an optical one of 0.75 eV. A zero can also be false where the real crystal has a lower symmetry."}, "notes": ["The calculation keeps the crystal's symmetry, so it could miss a gap that needs orbitals or charges to order, or atoms to pair."], "values": {"band_gap_eV": 0.0, "band_gap_with_spin_orbit_eV": 0.0}, "structure": {"cell": {"a": 12.532, "b": 12.56, "c": 8.83, "beta": 134.39}, "sites": [["Ca", "2a", 0, 0, 0], ["Ca", "4e", 0.25, 0.25, 0], ["Sn", "2b", 0, 0.5, 0], ["Sn", "2d", 0, 0.5, 0.5], ["Sn", "4f", 0.25, 0.25, 0.5], ["Te", "4g", 0, 0.2499, 0], ["Te", "4h", 0, 0.2563, 0.5], ["Te", "4i", 0.2549, 0, 0.5005], ["Te", "4i", 0.2598, 0, 0.02]], "relaxed_in": "r²SCAN+rVV10", "starting_structure": "a calculated one from the Alexandria database"}, "ground_state": {"method": "r²SCAN+rVV10", "program": "dft", "energy_above_hull_meV_per_atom": 58, "band_gap_eV": 0.0, "band_gap_with_spin_orbit_eV": 0.0, "magnetic_order": "none"}, "notes_on_the_results": {"notes": ["The valence and conduction bands overlap, by at least 0.40 eV.", "When HSE06 is made self-consistent with spin–orbit coupling, any gap is still under 0.05 eV."]}, "run_times": {"this_property": ["HSE06 single point with band energies (15 atoms, 3×3×3 k-mesh, bands at 11 k-points): 85 s on 16 vCPUs (Intel Xeon).", "HSE06+SOC single point with band energies (15 atoms, 3×3×3 k-mesh, bands at 3 k-points): 7.7 min on 16 vCPUs (Intel Xeon).", "Together these used 2.4 vCPU-hours."]}}